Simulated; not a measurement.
{"formula": "Rb3Sb", "space_group": "P6_3/mmc", "property": "point defect", "of": {"defect": "Ba on Rb's site", "site": ["Rb", "4f", "1/3", "2/3", 0.5837]}, "method": {"name": "r²SCAN+rVV10 supercell at one k-point, searched from several starting structures in PBEsol, corrected for its size, and set against HSE06's band edges", "program": "VASP 6.6.1, with our DFT code for the band edges and the permittivity, and pydefect 0.10.1 for the correction"}, "notes": ["Charges from +1 to −1 were calculated, in a supercell of 48 atoms whose images lie 10.9 Å apart. There, at one mean-value k-point, away from Γ, VASP relaxed eleven defect structures with PBEsol, and then, with r²SCAN+rVV10, the best at each charge that the defect held. A relaxation stops, often at its first step in the second functional, once it is predicted to gain under 4 meV more in the first or 8 meV in the second, and that gain is counted. One that runs out of steps may have up to 50 meV left. The size correction (after Kumagai and Oba) uses a static permittivity of 9.8 to 15.9 by axis. Of two sites it is on the one that is lowest at a charge of +1, by 0.04 eV in PBEsol. Its other charges were started only there, and on another site its levels may differ.", "Only the nearest neighbours are listed, so longer bonds may be left out."], "caution": "Some of these results are doubtful; see the notes after them.", "values": {"host_band_gap_eV": 0.65, "stable_charges": [1, 0], "transition_levels": [{"charges": "+1/0", "above_valence_band_eV": 0.63, "below_conduction_band_eV": 0.02, "kind": "shallow donor"}], "formation_energy_with_fermi_level_at_valence_band_top_eV": {"+1": -0.32, "0": 0.31}, "formation_energy_with_fermi_level_in_mid_gap_eV": 0.0, "growth_for_these_energies": {"favours_the_defect": "most", "chemical_potentials_from_elements_at_0_K_eV": {"Ba": -1.0, "Rb": 0.0}, "in_equilibrium_with": ["elemental Rb", "solid RbBaSb from Alexandria"]}}, "structure": {"cell": {"a": 6.306, "c": 11.124}, "sites": [["Rb", "2b", 0, 0, 0.25], ["Rb", "4f", "1/3", "2/3", 0.5837], ["Sb", "2c", "1/3", "2/3", 0.25]], "relaxed_in": "r²SCAN+rVV10", "starting_structure": "a calculated one from the Materials Project"}, "ground_state": {"method": "r²SCAN+rVV10", "program": "our DFT code", "energy_above_hull_meV_per_atom": 0, "magnetic_order": "none"}, "notes_on_the_results": {"notes": ["Aligned by the mean electrostatic potential, HSE06's valence-band top lies 0.20 eV below r²SCAN+rVV10's, and its conduction-band bottom 0.05 eV above r²SCAN+rVV10's, whose gap is 0.40 eV with the supercell's settings. These values leave out spin–orbit coupling, which narrows the ground state's gap by 0.03 eV. Unless it is said below, a deep level stays put while those edges move, so its depth changes by that edge's shift.", "The level (+1/0) is shallow: no deeper state of its electron was found by a search that began in PBEsol, and a hydrogen-like model with a calculated band mass of 0.17 free-electron masses binds it by roughly 0.017 eV.", "At a charge of +1, it has 4 Sb at 3.52 to 3.80 Å and 7 Rb at 3.76 to 4.25 Å, where Rb had 7 Rb at 3.70 to 4.09 Å and 4 Sb at 3.71 to 4.08 Å.", "At a charge of −1 the extra electrons spread widely from each of the search's usual starting structures that settled in PBEsol, whose conduction band lies too low. So four distorted starting structures were relaxed again at a k-point where that band lies 0.48 eV higher. None gave a settled structure with those electrons localised in the gap. A DX centre isn't ruled out.", "With the Fermi level less than 0.32 eV above the valence-band top its energy is below zero, so it would form until it had pushed the Fermi level back.", "Another form of this crystal is 3 meV per atom lower, so this one may be unstable to a distortion that this supercell can't hold.", "The remaining notes are on the crystal's structure and ground state.", "In r²SCAN+rVV10, a gap as narrow as this crystal's is often half the real one, or less."], "on_the_method": {"known_error": "Twenty donors' levels were 0.15 eV from measured ones on average, but the seven deeper than 0.1 eV were 0.4 off and the worst 1.4; formation energies were 0.5 eV off for Schottky and Frenkel pairs, nearly all in halides, and a like calculation of neutral oxygen vacancies was 0.8 eV off."}}, "run_times": {"this_property": ["Our DFT code, r²SCAN single point, 2 runs (8 atoms): 7 s (32 k-points) and 16 s (144 k-points) on 4 vCPUs (AMD EPYC).", "Our DFT code, r²SCAN single point with band energies, 2 runs (8 atoms, 75 k-points): 15 s (bands at 39 k-points) and 23 s (bands at 56 k-points) on 4 vCPUs (AMD EPYC).", "Our DFT code, HSE06 single point with band energies (8 atoms, 75 k-points, bands at 3 k-points): 1.8 min on 16 vCPUs (AMD EPYC).", "Our DFT code, r²SCAN single point with band energies (8 atoms, 75 k-points, bands at 4 k-points): 8 s on 4 vCPUs (AMD EPYC).", "Our DFT code, r²SCAN DFPT Γ-point phonons, permittivity and Born charges with their ground state (8 atoms, 144 k-points, further k-points of its own for the field's response): 70 s on 16 vCPUs (AMD EPYC).", "Our DFT code, r²SCAN DFPT Γ-point phonons with their ground state (8 atoms, 600 k-points): 84 s on 16 vCPUs (AMD EPYC).", "pydefect, finite-size charge corrections, 10 runs: 2 to 3 s each on 4 vCPUs (Intel Xeon), summing to 22 s.", "Its runs, timed or not, include those on the perfect crystal, and any on an element, but not those behind its hull of competing phases."]}}